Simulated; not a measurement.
{"formula": "BaSb2Te4", "space_group": "Fdd2", "property": "band gap", "method": {"name": "HSE06, without phonons or spin–orbit coupling, but for the values that name the coupling", "program": "dft", "known_error": "In our tests on 150 semiconductors to which it gave 1 to 4 eV, HSE06 missed the measured gap by 0.3 eV on average, and was up to about 1 eV too narrow in ionic ones."}, "notes": ["HSE06's band edges were sought on its k-mesh, at points where the ground state's bands lie at or near their edges, and where its own levels pointed to a narrower gap. So a place that symmetry doesn't fix is usually taken from those bands, and is only rough.", "The change that spin–orbit coupling makes to the gap is from HSE06 made self-consistent with it.", "In our tests on 16 gaps under 4 eV, HSE06 with the coupling was 0.2 eV narrower than measured on average, and it can be 1 eV narrower in an ionic crystal.", "Coordinates of k are in the reciprocal axes of the conventional cell."], "values": {"band_gap_eV": 1.41, "gap_type": "indirect", "valence_top_at": "near k = (0, 0, 0.44)", "conduction_bottom_at": "near k = (0.4, 0.28, 0.01)", "least_direct_gap_eV": 1.58, "least_direct_gap_at": "near k = (0.31, 0.19, 0.02)", "band_gap_with_spin_orbit_eV": 1.21, "least_direct_gap_with_spin_orbit_eV": 1.33}, "structure": {"cell": {"a": 15.112, "b": 13.908, "c": 9.704}, "sites": [["Ba", "8a", 0, 0, 0], ["Sb", "16b", 0.088, 0.1237, 0.5917], ["Te", "16b", 0.0489, 0.1354, 0.3038], ["Te", "16b", 0.0998, 0.426, 0.169]], "relaxed_in": "r²SCAN+rVV10", "starting_structure": "a calculated one from the Alexandria database"}, "ground_state": {"method": "r²SCAN+rVV10", "program": "dft", "energy_above_hull_meV_per_atom": 93, "band_gap_eV": 1.09, "band_gap_with_spin_orbit_eV": 0.93, "magnetic_order": "none"}, "run_times": {"this_property": ["HSE06 single point with band energies (14 atoms, 32 k-points, bands at 3 k-points): 28 s on 32 vCPUs (AMD EPYC).", "HSE06 single point with band energies (14 atoms, 2×2×2 k-mesh, bands at 4 k-points): 26 s on 16 vCPUs (Intel Xeon).", "HSE06+SOC single point with band energies (14 atoms, 2×2×2 k-mesh, bands at 4 k-points): 1.8 min on 32 vCPUs (AMD EPYC).", "Together these used 81 vCPU-minutes."]}}